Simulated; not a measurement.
{"fragment": "NO", "formula": "NO", "covered_by": "CH2CHCHCH2*, 2 in the cell, or 1.8 a nm²", "face": "Mo(110)", "about": "Part of a network of reactions for the thermal atomic layer deposition of Mo on itself. The slab was cut from the crystal at rev-vdW-DF2's lattice (a = 3.149 Å), and is 6.7 Å thick, with its lowest 50% of atoms held. In rev-vdW-DF2's tests of this slab with Cl, CO and an adatom, a finer k-mesh than the energies' moved an energy of adsorption by up to 0.03 eV (1.5%), a wider cell (where the site was the same) by 0.02 eV (0.8%), and more held layers by 0.02 eV (0.9%), where the percentages are of those energies' mean size. ", "method": "Plane-wave PAW DFT in our DFT code. rev-vdW-DF2 made the structures and vibrations, from starts that learned potentials proposed, and r²SCAN+rVV10, optB88-vdW and RPBE are single points on those structures. optB88-vdW is close kin to rev-vdW-DF2, so their agreement shows little. RPBE has no dispersion, so it binds large fragments too weakly, to the slab and to each other. A star marks what is adsorbed. Energies are electronic, with no zero-point energy unless they say so. PET-MAD ran with D3 dispersion. The slab is Mo64, with its lowest 32 atoms held, in a cell of 1.12 nm² by 22.5 Å, with a dipole correction. Its k-mesh is 2×2 shifted for structures and 3×3 for energies, which are extrapolated from a Gaussian smearing of 0.2 eV. Each energy had a search for lower electronic states. rev-vdW-DF2's also tested for a magnet, and the other methods have spin only where it found one. In a bond or a structure the slab's atoms are marked (s) and the layer's (l), and z is from the slab's highest atom under the layer alone. Atoms count as bonded within 1.22 times the sum of their covalent radii plus 0.1 Å, and hollows of different stacking aren't told apart. Wavenumbers are with the slab held still, so by the reduced mass the stretch of a bond to one of its atoms is too low, by up to about half where that atom is much the lighter. The layer is held still too, so the stretch of a heavy atom's bond to one of its light atoms can be several times too low. The layer's copies are spectators, and whatever the equation names is added to them. Every structure has that same count, which stay whole on the slab but are arranged anew, and its energy is taken against the layer alone, as its own search arranged it, which needn't be the lowest way. What is added can squeeze the spectators into the rest of a small cell, which can cost more than on a wide face at this coverage. Only a metal atom that is added, bare or in a complex, may bond to spectators, and not if one of its ligands is their like. Any other bond to one counts as another species, and so as another step. Whether such a layer would form, or last at a process's temperature, isn't tested here.", "the_layer_alone_in_rev-vdW-DF2": {"copies_by_their_bonds": {"C to 2 Mo (×4); H to 1 Mo": 1, "C to 1 Mo; C to 2 Mo (×2); C to 3 Mo; H to 1 Mo (×2)": 1}}, "known_errors": ["Against 9 binding energies of H, O and small molecules on Ru, Rh and Ir, derived from measurements, the mean absolute error was 0.33 eV (29% of the mean size) in rev-vdW-DF2, 0.49 (43%) in r²SCAN+rVV10, 0.33 (29%) in optB88-vdW and 0.29 (25%) in RPBE. In rev-vdW-DF2, all of them were too strong. RPBE's error is mostly that of NH₃ and two alkanes, which it binds too weakly or not at all. In rev-vdW-DF2, 7 differences between them of over 0.2 eV (0.61 on average) were 25% off, and 100% had the right sign. So rev-vdW-DF2 missed our pass mark (0.2 eV and 25%, with differences under 50% off and 85% right in sign). Trends between faces are barely tested. No measured case had a halogen, a precursor or a large ligand, or was on Mo or a compound.", "That check is of clean faces. Among spectators only two values were checked, water's binding among O on Ru and CO's barrier to burning among O on Rh (with 0.44 of a layer, against the measured 0.5), and the mean absolute error was 0.18 eV (20% of the mean size) in rev-vdW-DF2, 0.33 (37%) in r²SCAN+rVV10, 0.18 (21%) in optB88-vdW and 0.27 (30%) in RPBE. These are too few for a pass.", "A lower arrangement may exist. A fragment that is no step's reactant has seldom had such a start.", "Of 161 random states and tops on covered faces, a search twice as long from another seed found one lower by over 0.1 eV for 29 (18%), by 1.12 eV at most, and only a higher one for 25. It found one for 1 of the 2 that had none.", "In 14 random cases with no spin in the narrower cells, VASP's r²SCAN+rVV10 gave the saddles' heights over their two ends within 0.008 eV of this program's on average (1.0% of their mean size), and 0.04 eV at worst."], "search": "The learned potential PET-MAD relaxed 72 starts, and then 32 changes to the lowest. Some were set aside, as it bonded to a spectator (1 start). Another learned potential relaxed the lowest again. DFT relaxed 5 of the proposed structures.", "reaction": "NO(g) → NO*", "its_energy_eV": {"covered": {"rev-vdW-DF2": -3.91, "r²SCAN+rVV10": -4.09, "optB88-vdW": -3.89, "RPBE": -3.04, "range": "1.05 eV, 28% of their mean size (0.20 eV without RPBE)", "signs": "agree"}, "clean": {"rev-vdW-DF2": -3.82, "r²SCAN+rVV10": -3.96, "optB88-vdW": -3.8, "RPBE": -2.97}}, "rise_from_the_clean_face_eV": {"rev-vdW-DF2": -0.09, "r²SCAN+rVV10": -0.13, "optB88-vdW": -0.09, "RPBE": -0.07, "range": "0.06 eV, of values near zero (0.04 eV without RPBE)", "signs": "agree"}, "in_rev-vdW-DF2": {"bonded": "N to 3 Mo; O to 2 Mo", "bonded_on_the_clean_face": "N to 3 Mo; O to 2 Mo", "bonds_to_the_slab_Å": {"N1–Mo(s)": [1.99, 2.17, 2.19], "O2–Mo(s)": [2.07, 2.26]}, "own_bonds_Å": {"N1–O2": 1.47}, "bader_charge_e": -1.44, "bader_charges_e": {"N1": -0.74, "O2": -0.7}, "work_function_eV": {"the_layer_alone": 3.87, "with_it": 3.96}, "wavenumbers_cm-1": "211 272 336 395 526 673", "to_the_nearest_spectators_Å": ["O2–H(l) 2.56", "N1–H(l) 2.83"], "structure_Å": "N1 0.00 0.00 1.14; O2 0.46 -1.33 1.58; Mo(s) -0.71 -1.67 -0.10; Mo(s) -1.60 0.87 -0.03; Mo(s) 1.23 0.93 -0.12; Mo(s) 2.08 -1.70 0.05; H(l) 2.78 -2.14 2.30; H(l) -2.18 1.33 2.37"}, "run_times": ["a search for a fragment's layers with the learned potential PET-MAD (114 atoms): 840 s on 16 vCPUs (AMD EPYC).", "anneals by molecular dynamics, and relaxations with a learned potential, and not DFT (84 atoms): 120 s on one shared H100.", "relaxations with a learned potential, and not DFT, 2 runs (84 to 86 atoms): 2 s each on one shared H100.", "rev-vdW-DF2 relaxation of a slab in our DFT code, 10 runs (84 to 86 atoms): 66 to 282 s each on 16 vCPUs (AMD EPYC, Intel Xeon).", "rev-vdW-DF2 single point on a slab in our DFT code, with a search for lower electronic states, 6 runs (84 to 86 atoms): 33 to 523 s each on 16 vCPUs (AMD EPYC, Intel Xeon).", "a search for a fragment's poses with the learned potential PET-MAD (66 atoms): 90 s on 16 vCPUs (AMD EPYC).", "a search for a fragment's poses among spectators with the learned potential PET-MAD (86 atoms): 587 s on 16 vCPUs (Intel Xeon).", "r²SCAN+rVV10 single point on a slab in our DFT code, with a search for lower electronic states, 3 runs (84 to 86 atoms): 171 to 206 s each on 16 vCPUs (AMD EPYC, Intel Xeon).", "optB88-vdW single point on a slab in our DFT code, with a search for lower electronic states, 3 runs (84 to 86 atoms): 40 to 73 s each on 16 vCPUs (AMD EPYC, Intel Xeon).", "RPBE single point on a slab in our DFT code, with a search for lower electronic states, 3 runs (84 to 86 atoms): 49 to 57 s each on 16 vCPUs (AMD EPYC).", "rev-vdW-DF2 force constants of an adsorbate by finite differences in our DFT code (86 atoms): 164 s on 16 vCPUs (AMD EPYC)."]}